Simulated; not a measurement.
{"formula": "GaAl2Te3", "space_group": "C2/m", "property": "Seebeck coefficient against doping and temperature", "of": {"carriers": "holes"}, "method": {"name": "Boltzmann equation at a constant relaxation time, on r²SCAN's bands with spin–orbit coupling and without rVV10", "program": "The DFT code and BoltzTraP2 26.3.1", "known_error": "In our only tests with gaps over 1 eV in r²SCAN, on three oxides and TiCoSb, whose gaps reach 2.2 eV, it fell short of all 14 measured coefficients, typically by a third. Our checks add no k-points between the lines that a note describes, so a value can occasionally be off by several times what they show, above all where many bands cross near an edge, as in a supercell."}, "notes": ["Each mass is that of one parabolic band with as many holes and the same conductivity or Seebeck coefficient.", "The values without an axis are for grains of all orientations side by side. In so low a symmetry the axes are the conductivity's principal ones, which are found anew at each doping and temperature.", "While one sign of carrier conducts, the coefficient depends on how the relaxation time changes with energy, and not on its length. The second set of values has scattering in proportion to the density of states, which in doped crystals missed measurements by more, nearly always falling short, and sometimes had the wrong sign.", "The highest power factor is sought among the dopings of 10¹⁷ to 10²¹ per cm³ that give the coefficient the carriers' own sign, and leave the Fermi level within 0.5 eV of the gap.", "Doping only moves the Fermi level in the static crystal's bands, which is crude at 10²¹ per cm³. Phonon drag and polarons are left out, and whether the crystal can be so doped or so heated isn't calculated.", "The remaining notes are on the crystal's structure and ground state.", "The gap in r²SCAN+rVV10 is typically 20 to 30% too narrow, by our tests."], "structure": {"cell": {"a": 17.849, "b": 4.083, "c": 10.626, "beta": 105.17}, "sites": [["Ga", "4i", 0.2403, 0, 0.3103], ["Al", "4i", 0.1356, 0, 0.4232], ["Al", "4i", 0.4342, 0, 0.9159], ["Te", "4i", 0.1576, 0, 0.0587], ["Te", "4i", 0.1606, 0, 0.6785], ["Te", "4i", 0.4577, 0, 0.6734]], "relaxed_in": "r²SCAN+rVV10", "starting_structure": "a calculated one from the Open Quantum Materials Database"}, "values": {"net_doping_per_cm3": [1e+18, 1e+19, 1e+20, 1e+21], "seebeck_coefficient_microvolt_per_K": {"300 K": [509, 313, 133, 28], "600 K": [594, 396, 205, 59], "900 K": [643, 445, 251, 87]}, "seebeck_coefficient_with_scattering_by_density_of_states_microvolt_per_K": {"300 K": [459, 266, 110, 4], "600 K": [556, 359, 171, 17], "900 K": [601, 403, 208, 36]}, "seebeck_coefficient_by_axis_microvolt_per_K": {"best conducting": {"300 K": [504, 307, 128, 25], "600 K": [586, 389, 197, 51], "900 K": [633, 435, 240, 75]}, "second": {"300 K": [528, 332, 147, 35], "600 K": [607, 410, 216, 70], "900 K": [657, 459, 264, 102]}, "third": {"300 K": [502, 306, 128, 26], "600 K": [599, 401, 213, 61], "900 K": [654, 457, 263, 95]}}, "conductivity_over_relaxation_time_1e18_per_ohm_m_s": {"300 K": [0.045, 0.45, 3.9, 29], "600 K": [0.038, 0.38, 3.6, 28], "900 K": [0.034, 0.34, 3.3, 26]}, "conductivity_over_relaxation_time_by_axis_1e18_per_ohm_m_s": {"best conducting": {"300 K": [0.083, 0.82, 7.0, 45], "600 K": [0.066, 0.66, 6.2, 42], "900 K": [0.057, 0.57, 5.4, 39]}, "second": {"300 K": [0.034, 0.34, 3.3, 28], "600 K": [0.032, 0.32, 3.2, 28], "900 K": [0.031, 0.31, 3.0, 27]}, "third": {"300 K": [0.019, 0.19, 1.6, 14], "600 K": [0.016, 0.16, 1.5, 13], "900 K": [0.015, 0.15, 1.4, 12]}}, "undoped_seebeck_coefficient_microvolt_per_K": {"900 K": -228}, "undoped_seebeck_coefficient_with_scattering_by_density_of_states_microvolt_per_K": {"900 K": 60}, "undoped_seebeck_coefficient_by_axis_microvolt_per_K": {"best conducting": {"900 K": -114}, "second": {"900 K": -499}, "third": {"900 K": -80}}, "undoped_conductivity_over_relaxation_time_1e18_per_ohm_m_s": {"900 K": 0.0006}, "undoped_conductivity_over_relaxation_time_by_axis_1e18_per_ohm_m_s": {"best conducting": {"900 K": 0.00077}, "second": {"900 K": 0.00058}, "third": {"900 K": 0.00046}}, "undoped_carriers_of_each_sign_per_cm3": {"900 K": 7200000000000000.0}, "fermi_level_below_the_valence_band_top_eV": {"300 K": [-0.09, -0.03, 0.05, 0.29], "600 K": [-0.24, -0.12, 0.02, 0.28], "900 K": [-0.4, -0.22, -0.03, 0.26]}, "conductivity_mass_in_electron_masses": {"300 K": [0.62, 0.63, 0.71, 0.98], "600 K": [0.74, 0.74, 0.78, 1.0], "900 K": [0.82, 0.83, 0.85, 1.1]}, "seebeck_mass_in_electron_masses": {"300 K": [1.1, 1.1, 1.1, 0.95], "600 K": [1.1, 1.1, 1.1, 0.99], "900 K": [1.1, 1.1, 1.1, 1.0]}, "highest_power_factor_over_relaxation_time_1e10_W_per_m_K2_s": {"300 K": 7.2, "600 K": 16, "900 K": 25}, "doping_at_that_power_factor_per_cm3": {"300 K": 7e+19, "600 K": 2e+20, "900 K": 3e+20}, "seebeck_coefficient_at_that_power_factor_microvolt_per_K": {"300 K": 160, "600 K": 158, "900 K": 160}, "gap_of_these_bands_eV": 1.61}, "ground_state": {"method": "r²SCAN+rVV10", "program": "dft", "energy_above_hull_meV_per_atom": 0, "magnetic_order": "none"}, "notes_on_the_results": {"notes": ["The bands have a gap of 1.61 eV, against a gap of 1.66 eV without spin–orbit coupling.", "Within 0.3 eV of their top, the valence bands have maxima at the zone-boundary point k = (1, 0, −0.5) (one valley), at a point near k = (0.79, 0, 0.08) (2 valleys, 0.01 eV lower) and at the zone-boundary point k = (1, 0, 0) (one valley, 0.10 eV lower). Here k is in the reciprocal axes of the conventional cell. Valleys with a barrier of under 15 meV between them count as one. Where two bands cross, the interpolation can make the crossing look like a valley.", "The sums count the calculated bands' states within 1.2 eV of the band edges, with BoltzTraP2's limit on the Fermi function's argument (fd._FD_XMAX) set to 60. For the second set, our script finds the mean squared velocity at each energy in bins of 0.005 meV, on up to eight randomly shifted k-meshes.", "BoltzTraP2 interpolated the bands from 1,582 k-points that symmetry leaves distinct, and misses further points near the edges by about 1 meV. The crystal's lattice planes lie up to 10.3 Å apart, so each k-point near a band edge was put on a line of 12 across the zone, at right angles to those planes. As a check, the sums were repeated with lines of half as many, and with a Fourier series that is smoother from one line to the next, each time with other random shifts. That changes the given tables of Seebeck coefficients and conductivities by 2% or less, with a coefficient's size taken as at least 86 μV/K and at most 500.", "The undoped values hang on the gap, and the coefficient above all on the assumption that electrons and holes have the same relaxation time. At 900 K the two sets disagree even in its sign, so the bands alone don't settle it. At 900 K they hold only for a perfect crystal, since a real one's defects can outnumber so few carriers. At 300 and 600 K so few carriers cross the gap that they aren't given."]}, "run_times": {"this_property": ["r²SCAN single point, 2 runs (12 atoms): 12 s (36 k-points) and 23 s (120 k-points) on 4 vCPUs (AMD EPYC).", "r²SCAN single point with band energies, 2 runs (12 atoms, 36 k-points): 9 s (bands at 63 k-points) and 11 s (bands at 62 k-points) on 16 vCPUs (AMD EPYC).", "r²SCAN single point with band energies, 2 runs (12 atoms, 36 k-points): 14 s (bands at 11 k-points) and 17 s (bands at 22 k-points) on 4 vCPUs (AMD EPYC).", "r²SCAN+SOC single point with band energies, 4 runs (12 atoms, 36 k-points): from 19 s (bands at 36 k-points) to 2.0 min (bands at 260 k-points) on 16 vCPUs (AMD EPYC), summing to 3.8 min.", "r²SCAN+SOC single point with band energies, 5 runs (12 atoms, 36 k-points, bands at 217 k-points): 69 s to 3.2 min each on 16 vCPUs (Intel Xeon), summing to 9.2 min.", "BoltzTraP2, band interpolation and Boltzmann transport, 3 runs (12 atoms, 11 bands): from 47 s to 1.8 min (both of those: 1,582 irreducible k-points) on 4 vCPUs (AMD EPYC), summing to 4.2 min.", "BoltzTraP2, band interpolation and search for valleys (12 atoms, 11 bands, 503 irreducible k-points): 13 s on 4 vCPUs (AMD EPYC).", "Together these used 3.9 vCPU-hours."]}}